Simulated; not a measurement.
{"formula": "RbLiPu2S4", "space_group": "Cmcm", "property": "Bader charges", "method": {"name": "r²SCAN, with Bader's analysis of the density", "program": "our DFT code", "known_error": "In our tests on over 100 crystals, our DFT code's and VASP's mean charges of an element differed by 0.01 e in the median, and by about 0.3 e at most, in perchlorates, where our DFT code's match a calculation with all the electrons."}, "notes": ["Sites are numbered by element in the order of the structure's list, and are given only where an element's atoms differ by 0.05 e or more.", "A Bader charge is not an oxidation state: in a salt it's usually smaller, and in an alloy it also counts how the atoms share the space.", "Our own script averages the atoms' charges, and gives any maximum of the density on a bond between two like atoms of a non-metal or metalloid to those atoms.", "The values leave out spin–orbit coupling.", "The remaining notes are on the crystal's structure and ground state.", "A partly filled 5f shell has several states in r²SCAN, and a calculation can end in one that is up to 0.1 eV per atom above the lowest, with another gap and another ranking of the magnetic orders.", "r²SCAN puts the filled 5f levels of plutonium too high and the empty ones too low, so the real gap may be much wider than r²SCAN's.", "r²SCAN can choose the wrong magnetic order, or give one to a crystal that really has none."], "caution": "The crystal's structure or ground state is in some doubt; see the notes after the results.", "structure": {"cell": {"a": 4.132, "b": 13.931, "c": 14.119}, "sites": [["Rb", "4c", 0, 0.1081, 0.25], ["Li", "4c", 0, 0.8336, 0.25], ["Pu", "8f", 0, 0.3683, 0.0588], ["S", "4a", 0, 0, 0], ["S", "4c", 0, 0.4215, 0.25], ["S", "8f", 0, 0.2565, 0.6065]], "relaxed_in": "r²SCAN", "starting_structure": "a calculated one from the Alexandria database"}, "values": {"mean_charges_e": {"Rb": 0.82, "Li": 0.87, "Pu": 1.83, "S": -1.34}, "charges_of_unlike_sites_e": {"S1": -1.32, "S2": -1.4, "S3": -1.31}, "mean_basin_volumes_Å3": {"Rb": 27.4, "Li": 3.4, "Pu": 21.1, "S": 32.5}}, "ground_state": {"method": "r²SCAN", "program": "our DFT code", "energy_above_hull_meV_per_atom": 0, "magnetic_order": "ferromagnetic"}, "notes_on_the_results": {"notes": ["The remaining notes are on the crystal's structure and ground state.", "The ground state's moments on plutonium are the spins alone, without the orbital moments that spin–orbit coupling brings. The real moments on plutonium, and their order, may be quite different, or they may vanish.", "The gap depends on the magnetic order: on the k-points of the final runs in r²SCAN, an order with opposed spins at +1.1 meV per Pu has a gap about 0.6 eV wider than the given order's."]}, "run_times": {"this_property": ["Our DFT code, r²SCAN single point with Bader charges (16 atoms, 96 k-points, spin-polarised): 70 s on 16 vCPUs (Intel Xeon)."]}}